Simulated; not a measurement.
{"formula": "ZnGeP", "space_group": "C2/m", "property": "Bader charges", "method": {"name": "r²SCAN, with Bader's analysis of the density", "program": "our DFT code", "known_error": "In our tests on over 100 crystals, our DFT code's and VASP's mean charges of an element differed by 0.01 e in the median, and by about 0.3 e at most, in perchlorates, where our DFT code's match a calculation with all the electrons."}, "notes": ["A Bader charge is not an oxidation state: in a salt it's usually smaller, and in an alloy it also counts how the atoms share the space.", "Our own script averages the atoms' charges, and gives any maximum of the density on a bond between two like atoms of a non-metal or metalloid to those atoms."], "caution": "The crystal's structure or ground state is in some doubt; see the notes after the results.", "structure": {"cell": {"a": 11.134, "b": 4.021, "c": 6.111, "beta": 121.22}, "sites": [["Zn", "4i", 0.0619, 0, 0.3746], ["Ge", "4i", 0.2219, 0, 0.8625], ["P", "4i", 0.4134, 0, 0.7978]], "relaxed_in": "r²SCAN", "starting_structure": "a calculated one from the Alexandria database"}, "values": {"mean_charges_e": {"Zn": 0.5, "Ge": 0.03, "P": -0.53}, "mean_basin_volumes_Å3": {"Zn": 15.4, "Ge": 21.0, "P": 22.1}}, "ground_state": {"method": "r²SCAN", "program": "our DFT code", "energy_above_hull_meV_per_atom": 72, "magnetic_order": "none"}, "notes_on_the_results": {"notes": ["The remaining notes are on the crystal's structure and ground state.", "In r²SCAN, a gap as narrow as this crystal's is often half the real one, or less."]}, "run_times": {"this_property": ["Our DFT code, r²SCAN single point with Bader charges (6 atoms, 768 k-points): 26 s on 4 vCPUs (AMD EPYC)."]}}